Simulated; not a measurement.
{"material": "amorphous SiO₂/largely crystalline HfO₂ with an oxide layer of 50% Sm and 50% V", "family": "dipole layers between amorphous silica and largely crystalline hafnia", "design": {"dopant": "Sm", "codopant": "V", "share": 50}, "added_cations_1e14_per_cm2": {"Sm": 3.63, "V": 3.63}, "method": "Learned potentials made this structure. NEP89 quenched the two films, and PET-MAD relaxed them, and then, with every mass set to 25 u, melted the middle of the stack at 5000 K, held it at 3200 K for 4.5 ps, cooled it to 1400 K in 9 ps and then to 100 K, and relaxed it. r²SCAN in our DFT code at 500 eV (PAW, Γ point, dipole correction) then relaxed it for up to 12 steps, towards 0.12 eV/Å. Atoms tagged 0 stayed where the potentials put them, and those tagged 2 moved as one body. The undoped stacks' and crystalline oxides' values were calculated beforehand in our DFT code, with the same PAW files. A threshold shift is the vacuum step of a blank, which is the same stack with a layer of HfO₂, less this stack's. The learned potential is poor for open 4f shells, so it melted Y in place of Sm, and only the DFT relaxation tells the two apart. There Sm is trivalent, with its 4f electrons held in the core, so their levels are left out of the gap.", "check_against_measurements": "This method missed its check: for six elements, differences between mean shifts were 0.32 V off, where 0.25 was allowed and predicting no change gives 0.44. That supports a large change's direction, and not its size. The other quantities are unchecked. No measured shift was compared for Sm. No measured shift was compared for V.", "limits": "There is no silicon channel, gate metal or fixed charge, and the layer was put at the interface by hand. The potentials have no explicit long-range electrostatics. PET-MAD's energies favour large dipoles more than r²SCAN's do, so it probably exaggerates differences between layers. The slab's free faces can set its gap. The melt's height is fixed by an assumed volume for each oxide, which the added thickness mostly repeats.", "note": "This is one small glass. Its step scatters from glass to glass by 0.6 to 1.2 V, depending on the layer, so only the mean of many is a prediction. A state's shares are as our DFT code divides it among the atoms, and another division would give other shares.", "caution": "Some of these results are doubtful; see the notes after them.", "zero_of_the_shifts": "The blank only adds HfO₂ to HfO₂, which should shift nothing, yet its vacuum step lies 0.26 ± 0.05 V from that of the stack with no layer, for an unknown cause. So the zero of these shifts is unsure by about that much, and those from the blank were mostly more negative than the measured ones. This layer's mean shift is negative from the blank and positive from the stack with no layer, so the calculation doesn't show which way it moves a threshold.", "threshold_shift_of_all_cells_V": {"mean": -0.241, "standard_error": 0.066, "cells": 127, "mean_from_the_stack_with_no_layer": 0.026}, "r2SCAN": {"vacuum_step_hafnia_less_silica_eV": -1.69, "slab_gap_eV": 0.764, "highest_filled_state_shares": {"Si": 0.07, "O": 0.93, "Hf": 0.0, "V": 0.0, "Sm": 0.0}, "lowest_empty_state_shares": {"Si": 0.01, "O": 0.28, "Hf": 0.02, "V": 0.69, "Sm": 0.0}, "threshold_shift_V": 0.216, "largest_force_left_eV_per_angstrom": 0.081, "dopants": {"Sm": {"effective_coordination_number": 5.78, "oxygen_bond_angstrom": 2.329, "share_of_its_oxygens_on_Si": 0.36, "share_of_its_oxygens_on_Hf": 0.64}, "V": {"effective_coordination_number": 3.79, "oxygen_bond_angstrom": 1.717, "share_of_its_oxygens_on_Si": 0.29, "share_of_its_oxygens_on_Hf": 0.47}}, "Si_O_Si_bridges": 41, "oxygens_on_one_Si": 13, "O_O_bonds": 0}, "structure_from_the_learned_potentials": {"cell_angstrom": [10.5, 10.5, 30.0], "elements": "Si Si O O O O O Si O O Si O O O Si O O O Si O O Si Si O O O O Si O O O O Si O Si O Si O Si O O O O O Si O Si Si Si O O Si Si O O O O O O Si O O O O O Si O Si Si O Si O O O O Hf O Hf Hf Hf O O O O O O Hf Hf Hf O O O Hf Hf Hf O O O O O Hf O O O O Hf Hf O O Hf O Hf O O O Hf Hf O O O Hf Hf O O Hf O Hf Hf O Hf O Hf O O O O O O O O O O O O O O O O O O V Sm Sm V Sm V V Sm O O O O O O O O O O", "tags": "000111010100000011001001000110110001111011011111100000000101101100010110222122122112112112122112112122221111222212121212121111222122111111112222111111111111111111111111", "positions_angstrom": [[7.484, 8.54, 6.414], [7.099, 0.85, 6.402], [1.597, 6.34, 6.071], [1.038, 8.95, 15.678], [5.199, 5.939, 11.99], [8.518, 0.48, 11.575], [4.735, 9.194, 9.08], [1.897, 9.214, 11.929], [6.748, 2.186, 5.536], [2.278, 0.776, 15.568], [2.865, 2.581, 6.538], [6.34, 3.605, 7.646], [8.898, 7.745, 6.46], [1.711, 3.65, 6.102], [1.023, 4.974, 6.713], [5.766, 0.5, 7.302], [2.701, 5.546, 12.835], [7.405, 6.868, 11.105], [5.43, 6.338, 6.177], [4.28, 2.982, 5.898], [7.5, 4.645, 12.492], [6.027, 9.98, 8.552], [9.657, 0.68, 8.232], [9.855, 4.58, 9.839], [5.428, 6.012, 7.792], [2.886, 7.628, 8.028], [1.308, 4.886, 8.315], [4.231, 5.781, 13.256], [1.246, 6.214, 10.679], [9.919, 5.189, 6.521], [6.613, 0.265, 9.82], [0.068, 5.603, 13.054], [6.574, 5.019, 8.429], [10.076, 2.051, 9.027], [5.82, 3.424, 6.105], [0.66, 10.216, 11.527], [6.862, 0.205, 11.409], [4.86, 4.403, 13.999], [1.324, 6.25, 12.32], [6.456, 7.503, 5.747], [6.285, 1.438, 12.208], [7.858, 7.492, 13.664], [7.07, 8.876, 7.962], [1.39, 7.839, 12.606], [6.637, 5.481, 11.4], [6.574, 4.697, 9.999], [7.754, 8.047, 12.13], [3.935, 4.092, 16.979], [9.668, 9.961, 10.989], [3.097, 2.569, 8.138], [2.08, 8.963, 5.942], [1.762, 10.338, 6.772], [2.645, 7.499, 6.423], [8.332, 1.097, 7.422], [2.472, 10.2, 8.216], [7.482, 9.965, 5.602], [10.321, 6.966, 8.472], [2.661, 8.889, 10.518], [4.007, 6.961, 5.734], [0.386, 5.754, 9.435], [2.663, 9.889, 13.218], [2.395, 1.121, 6.018], [9.558, 10.024, 9.372], [1.57, 3.135, 10.27], [0.201, 0.15, 7.102], [9.241, 6.435, 7.35], [7.943, 5.784, 8.042], [10.434, 3.074, 10.249], [3.154, 8.936, 8.95], [3.816, 4.64, 9.767], [2.744, 3.672, 9.3], [5.884, 4.93, 5.449], [5.604, 4.206, 22.534], [5.607, 7.707, 22.528], [8.132, 0.713, 22.728], [8.004, 9.628, 18.972], [8.129, 7.711, 22.725], [4.348, 0.707, 24.111], [0.141, 0.622, 20.386], [9.598, 4.209, 24.123], [2.878, 7.704, 22.718], [1.477, 5.94, 20.682], [9.234, 0.854, 18.857], [0.357, 0.72, 22.53], [4.212, 2.52, 20.731], [9.186, 4.196, 18.885], [4.349, 4.205, 24.117], [5.367, 0.711, 20.374], [0.001, 7.851, 17.039], [5.638, 2.459, 24.491], [6.767, 0.767, 18.874], [0.353, 4.207, 22.54], [9.598, 7.71, 24.112], [5.346, 4.244, 20.436], [8.06, 5.889, 19.364], [3.198, 2.453, 24.546], [7.01, 7.697, 18.945], [9.476, 2.466, 20.755], [0.389, 9.462, 24.474], [9.592, 7.128, 18.705], [1.766, 9.458, 23.007], [0.356, 7.706, 22.53], [2.882, 0.71, 22.721], [3.199, 9.455, 24.532], [9.427, 5.913, 20.847], [2.735, 2.345, 19.331], [0.067, 4.211, 20.457], [1.503, 0.777, 18.912], [8.448, 5.965, 24.545], [9.601, 0.711, 24.115], [5.608, 0.717, 22.532], [1.762, 2.457, 23.02], [8.413, 9.941, 14.566], [5.637, 9.458, 24.479], [1.485, 2.5, 20.906], [7.014, 5.959, 23.017], [8.052, 2.48, 19.329], [8.129, 4.21, 22.737], [1.243, 3.871, 18.682], [3.199, 5.96, 24.543], [5.46, 7.778, 20.3], [7.016, 9.462, 23.015], [4.105, 1.008, 18.724], [4.316, 6.008, 20.39], [4.836, 7.46, 16.197], [9.452, 9.335, 20.329], [4.346, 7.704, 24.107], [1.761, 5.954, 23.019], [8.45, 9.46, 24.543], [0.241, 7.7, 20.414], [0.388, 5.962, 24.491], [7.014, 2.461, 23.022], [1.398, 9.428, 20.907], [3.64, 9.081, 16.14], [4.28, 9.448, 20.343], [6.541, 5.694, 15.713], [10.17, 3.913, 15.998], [6.634, 9.222, 12.019], [6.771, 9.51, 20.805], [6.712, 4.231, 18.96], [8.45, 2.46, 24.551], [5.637, 5.958, 24.483], [0.39, 2.457, 24.494], [2.878, 4.206, 22.734], [3.882, 3.977, 18.618], [9.286, 7.085, 15.667], [3.943, 5.683, 16.782], [6.756, 2.458, 20.883], [9.198, 8.534, 11.572], [6.747, 5.951, 20.916], [2.405, 9.798, 15.021], [8.054, 2.489, 12.726], [2.815, 6.179, 18.844], [8.103, 8.598, 15.36], [8.867, 5.503, 14.218], [6.108, 4.184, 15.185], [0.957, 4.275, 16.915], [3.039, 9.634, 18.494], [7.576, 3.431, 14.769], [5.233, 3.298, 16.442], [6.487, 8.552, 15.921], [4.362, 6.979, 14.334], [9.846, 2.741, 11.673], [1.46, 7.998, 18.636], [1.119, 5.957, 16.939], [2.508, 3.542, 16.386], [8.856, 9.124, 17.086], [4.356, 7.747, 18.332]]}, "structure_after_r2SCAN": {"cell_angstrom": [10.5, 10.5, 30.0], "elements": "Si Si O O O O O Si O O Si O O O Si O O O Si O O Si Si O O O O Si O O O O Si O Si O Si O Si O O O O O Si O Si Si Si O O Si Si O O O O O O Si O O O O O Si O Si Si O Si O O O O Hf O Hf Hf Hf O O O O O O Hf Hf Hf O O O Hf Hf Hf O O O O O Hf O O O O Hf Hf O O Hf O Hf O O O Hf Hf O O O Hf Hf O O Hf O Hf Hf O Hf O Hf O O O O O O O O O O O O O O O O O O V Sm Sm V Sm V V Sm O O O O O O O O O O", "tags": "000111010100000011001001000110110001111011011111100000000101101100010110222122122112112112122112112122221111222212121212121111222122111111112222111111111111111111111111", "positions_angstrom": [[7.484, 8.54, 6.414], [7.099, 0.85, 6.402], [1.597, 6.34, 6.071], [1.179, 9.348, 15.677], [5.31, 5.945, 11.883], [8.518, 0.425, 11.486], [4.735, 9.194, 9.08], [1.909, 9.285, 11.872], [6.748, 2.186, 5.536], [2.621, 1.013, 15.481], [2.865, 2.581, 6.538], [6.34, 3.605, 7.646], [8.898, 7.745, 6.46], [1.711, 3.65, 6.102], [1.023, 4.974, 6.713], [5.766, 0.5, 7.302], [2.79, 5.641, 12.733], [7.606, 6.689, 11.105], [5.43, 6.338, 6.177], [4.28, 2.982, 5.898], [7.498, 4.511, 12.539], [6.027, 9.98, 8.552], [9.657, 0.68, 8.232], [9.895, 4.585, 9.894], [5.428, 6.012, 7.792], [2.886, 7.628, 8.028], [1.308, 4.886, 8.315], [4.322, 5.86, 13.132], [1.273, 6.306, 10.634], [9.919, 5.189, 6.521], [6.583, 0.365, 9.765], [0.171, 5.661, 12.998], [6.574, 5.019, 8.429], [10.076, 2.051, 9.027], [5.82, 3.424, 6.105], [0.648, 10.242, 11.474], [6.862, 0.184, 11.33], [4.896, 4.506, 13.944], [1.403, 6.339, 12.262], [6.456, 7.503, 5.747], [6.316, 1.314, 12.286], [7.809, 7.644, 13.563], [7.07, 8.876, 7.962], [1.47, 7.926, 12.625], [6.731, 5.355, 11.385], [6.622, 4.611, 9.977], [7.784, 8.012, 11.976], [3.891, 4.299, 16.81], [9.678, 9.93, 10.915], [3.097, 2.569, 8.138], [2.08, 8.963, 5.942], [1.762, 10.338, 6.772], [2.645, 7.499, 6.423], [8.332, 1.097, 7.422], [2.472, 10.2, 8.216], [7.482, 9.965, 5.602], [10.321, 6.966, 8.472], [2.665, 8.892, 10.501], [4.007, 6.961, 5.734], [0.399, 5.76, 9.432], [2.702, 10.095, 13.055], [2.395, 1.121, 6.018], [9.557, 9.979, 9.312], [1.574, 3.115, 10.276], [0.201, 0.15, 7.102], [9.241, 6.435, 7.35], [7.943, 5.784, 8.042], [10.439, 3.058, 10.269], [3.154, 8.936, 8.95], [3.815, 4.626, 9.783], [2.751, 3.654, 9.312], [5.884, 4.93, 5.449], [5.427, 4.514, 22.281], [5.43, 8.015, 22.274], [7.955, 1.021, 22.475], [7.872, 9.946, 18.683], [7.952, 8.019, 22.472], [4.171, 1.014, 23.858], [0.0, 0.919, 20.123], [9.42, 4.517, 23.87], [2.701, 8.011, 22.465], [1.314, 6.241, 20.472], [9.102, 1.164, 18.591], [0.18, 1.027, 22.277], [4.046, 2.805, 20.538], [9.059, 4.491, 18.622], [4.172, 4.512, 23.864], [5.222, 1.014, 20.113], [-0.047, 8.185, 16.845], [5.461, 2.766, 24.238], [6.626, 1.062, 18.606], [0.176, 4.514, 22.287], [9.421, 8.018, 23.859], [5.209, 4.539, 20.198], [7.935, 6.186, 19.109], [3.021, 2.76, 24.293], [6.922, 8.001, 18.662], [9.308, 2.772, 20.498], [0.212, 9.769, 24.221], [9.531, 7.35, 18.428], [1.589, 9.765, 22.754], [0.179, 8.013, 22.276], [2.705, 1.017, 22.468], [3.022, 9.762, 24.279], [9.264, 6.212, 20.604], [2.596, 2.651, 19.126], [-0.097, 4.519, 20.215], [1.376, 1.094, 18.668], [8.271, 6.272, 24.292], [9.424, 1.018, 23.862], [5.432, 1.024, 22.279], [1.585, 2.764, 22.767], [8.412, 10.24, 14.286], [5.46, 9.765, 24.226], [1.308, 2.809, 20.659], [6.837, 6.267, 22.763], [7.912, 2.784, 19.067], [7.952, 4.518, 22.484], [1.14, 4.224, 18.449], [3.022, 6.267, 24.29], [5.347, 8.089, 20.025], [6.839, 9.769, 22.762], [4.001, 1.386, 18.463], [4.2, 6.323, 20.186], [4.957, 7.587, 15.988], [9.304, 9.617, 20.021], [4.17, 8.012, 23.853], [1.584, 6.262, 22.766], [8.274, 9.768, 24.29], [0.102, 8.01, 20.176], [0.211, 6.269, 24.238], [6.837, 2.768, 22.769], [1.208, 9.742, 20.682], [3.801, 9.233, 15.767], [4.154, 9.746, 19.992], [6.573, 5.858, 15.654], [10.127, 4.116, 15.779], [6.639, 9.127, 11.73], [6.63, 9.815, 20.54], [6.579, 4.548, 18.722], [8.273, 2.767, 24.297], [5.46, 6.266, 24.23], [0.213, 2.764, 24.24], [2.701, 4.513, 22.481], [3.785, 4.26, 18.444], [9.372, 7.446, 15.373], [3.951, 5.866, 16.527], [6.595, 2.761, 20.615], [9.252, 8.494, 11.491], [6.613, 6.267, 20.653], [2.54, 10.053, 14.841], [8.166, 2.252, 12.97], [2.682, 6.465, 18.602], [8.123, 8.855, 15.077], [8.906, 5.577, 14.154], [6.117, 4.315, 15.16], [0.915, 4.546, 16.679], [2.975, 9.983, 17.989], [7.552, 3.475, 14.913], [5.185, 3.444, 16.377], [6.55, 8.79, 15.708], [4.497, 7.115, 14.13], [9.858, 2.696, 11.696], [1.356, 8.34, 18.438], [1.069, 6.223, 16.626], [2.455, 3.757, 16.225], [8.84, 9.433, 16.834], [4.32, 7.994, 18.033]]}, "notes_on_the_results": {"known_limit": "Where our DFT code holds a lanthanide's 4f shell in the core, it uses pslibrary's PAW files with an added f projector. That projector was set by agreement with VASP, so a repeat in VASP isn't wholly independent. "}, "run_times": ["melt and quench of 2 cells with the learned potential PET-MAD, 64 runs (168 atoms): 2,203 to 5,305 s each on 4 vCPUs (AMD EPYC, Intel Xeon).", "r²SCAN relaxation in our DFT code, 128 runs (168 atoms): 153 to 782 s each on 16 vCPUs (AMD EPYC, Intel Xeon).", "HSE06 single point in our DFT code, 4 runs (168 atoms): 536 to 917 s each on 16 vCPUs (AMD EPYC)."]}